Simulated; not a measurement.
{"property": "capture of carriers at a defect's level", "host": "α-Al₂O₃", "formula": "Al2O3", "space_group": "R-3c", "defect": "Ca on a site of Al next to N on a site of O", "symbol": "Ca_Al–N_O", "level": "(+3/+2)", "series": ["Capture at the levels of Ca_Al–N_O in α-Al₂O₃", "Capture at the (+3/+2) level of Ca_Al in α-Al₂O₃, alone and with a neighbouring defect", "Capture at the (+3/+2) level of N_O in α-Al₂O₃, alone and with a neighbouring defect"], "method": "Every value is calculated by DFT, and not measured, in our plane-wave PAW DFT code. Each is under its method's name: the screened hybrid HSE06; DD-r²SCAN, which is r²SCAN with a share of 1/ε∞ = 0.322 of unscreened exact exchange; the middle-range hybrid HISS; or plain r²SCAN, whose gap is too narrow. The cell has 190 sites, on r²SCAN's lattice, with one mean-value k-point and smooth cutoffs centred on 510 eV (HSE06 and HISS) and 540 eV (DD-r²SCAN and r²SCAN). Each charge's start came from a search of many sites, shapes and spins in r²SCAN and HSE06, on an earlier build. HSE06 relaxed those starts. To find two states that a downhill path joins, one charge's structure is then given the other charge and relaxed. Each method relaxed both states at those spins, and followed each along the line through the minima, with closed shells kept unpolarised. Lower electronic states were searched for at both minima's structures, and not at the other points. The points take a looser SCF tolerance than the default, which moved a test's energy by under 0.2 meV. Where the carrier leaves its orbital on the defect, the difference of the two curves is extended as a straight line. Levels have Kumagai and Oba's correction (Phys. Rev. B 89, 195205), and count from that method's own band edges. The ions beyond the cell are added, as a second vibration that a point charge displaces, to the relaxation energies, Huang–Rhys factors, light, barriers and cross-sections. Cross-sections follow Alkauskas, Yan and Van de Walle (Phys. Rev. B 90, 075202), on each method's anharmonic curves. All take HSE06's electron–phonon coupling with the bands within 26 meV of the edge, uncorrected for the cell's charge, and a point charge's Sommerfeld factor at HSE06's harmonic mean mass. That analysis is by our own code. There is no spin–orbit coupling, dispersion term, vibrational entropy or narrowing of the gap by vibrations.", "lab_check": {"result": "This kind missed most of the marks that were set before it was compared with measurements. Only its levels passed. The figures are HSE06's, mostly for Si, Ge and GaN, and no gate oxide or silicon nitride was checked.", "levels": "Passed in HSE06 and DD-r²SCAN, and missed in the other two. 55 of 57 were found, and missed by 0.13 eV on average (10% of the gap), and by up to 0.67. DD-r²SCAN's missed by 0.13, HISS's by 0.18 and r²SCAN's by 0.28. Differences within a host missed by 0.14 eV, which is 90% of their mean size, though those over 0.2 eV had the right sign in 93% of pairs. The only three in oxides (Ga₂O₃ and ZnO) were all about 0.4 eV too shallow (34 to 71% of their depth). HSE06's gaps of GaN and AlN are 8% too narrow, and the other hybrids' 5 to 16% too wide. Oxides' gaps may be further off.", "relaxation_energies": "Missed. 20 were too large by 0.17 eV on average (53% of the measured mean), as an offset and not a factor, and the other hybrids' were larger still. In GaN about 0.07 eV of that comes from how the measured ones are defined. Changes within a host were good to 28%, and those over 0.1 eV had the right sign in 96% of pairs. Ten phonon energies were 37% too low, largely as they leave out the ions beyond the cell.", "light": "Missed. All 16 energies were too low, by 0.45 eV on average (17%; DD-r²SCAN's missed by 12% and HISS's by 11%) and by up to 1.3 in ZnO, though changes over 0.2 eV within a host all had the right sign. Ten widths in GaN were within 11% on average, but their order was unreliable.", "cross_sections": "Missed badly. 30 of 44 got a value. The 16 that release under three times their relaxation energy were off by a median factor of 10, and by up to 10⁵. The other 14 were off by a median factor of about 6,000, and by up to 10¹⁰ or more, nearly all too low, as were all 7 at attractive centres.", "barriers": "Missed. The cross-sections' own had a value for only 11, which missed by 0.02 eV on average, or as much as their size. Of the 16 classical barriers on the curves, 8 were under 0.1 eV, and the rest were 0.12 to 2.3 eV. So a high barrier or a small cross-section here doesn't show that the real capture is slow."}, "known_error": "A random sample, of 69 levels of 25 defects, was repeated in HSE06 in a cell about twice as large, at one k-point. In gaps over 2 eV the levels moved by 0.3% of the gap on average, the relaxation energies by 1.5% of their mean and the barriers by 5% of theirs. In narrower gaps those were 1.3%, 7% and 27%, the last mostly in a few cases. Cross-sections typically moved under twofold, but at worst by over 10⁵ (in Ge). By the later, fuller set of those repeats, about one in nine distances between the minima, and one in seven Huang–Rhys factors, moved by 10% or more. Searching 26 crossings in all coordinates changed their barriers by about 20% of their mean, and lowered 5 by over 0.1 eV. In a small cell, VASP's HSE06 repeated 172 sums of the two relaxation energies to 0.3% of their mean in the wider gaps, and to 0.5% in the narrower. In one more it ended in another electronic state, and was 55% higher. A barrier that rests on an extended curve is rough. Searching 61 defects again, with three times the random moves, found a lower state at 7 of their 183 stable charges (4%).", "definitions": "Q is the mass-weighted distance along the straight line from the higher charge's minimum (x = 0) to the lower's (x = 1). A charge's relaxation energy is its energy at the other's structure above its own minimum. Its phonon energy is from the cell's curvature along Q about that minimum, and its Huang–Rhys factor counts the phonons in its relaxation. A barrier on the curves is the least classical energy at which the two states meet, with the carrier at its band's edge. Tunnelling or a crossing off the line can make a real activation energy far lower, and a repulsive centre's field adds to it. Marcus's is (released − λ)²/4λ, for the mean relaxation energy λ, where the two are within twofold. A capture is inverted if it releases more than the final charge's relaxation energy. Light's energies are vertical ones, between the level and that band's edge. They're given where they lie in the gap and both charges keep the carrier on the defect, and don't show that it glows. A width is at half height, for a Gaussian. It takes one vibration along the line for all those in the cell, and so is narrower than they would give wherever soft and stiff ones both take part. A cross-section is for direct capture by many phonons alone, into one final structure, and is the coefficient over √(3kT/m), with the density-of-states mass. It leaves out capture through excited or hydrogen-like states, other vibrations, Auger capture and light, so a real one can be far larger. The carrier is taken to be in its band, though many oxides trap holes by themselves. A host's atom between the sites, with an empty site beside it, has sometimes just swung aside by about 1 Å, with its bonds whole. A small v is a vacancy.", "notes_with_values_in_HSE06_unless_they_name_another_method": ["Some of these results are doubtful; see the notes after them."], "band_gap_eV": {"HSE06": 8.11, "DD-r²SCAN": 10.15, "HISS": 9.45, "r²SCAN": 7.15}, "level_above_valence_band_eV": {"HSE06": 2.29, "DD-r²SCAN": 3.33, "HISS": 2.86, "r²SCAN": 1.38}, "distance_between_the_minima_u½Å": {"HSE06": 6.68, "DD-r²SCAN": 6.84, "HISS": 6.76, "r²SCAN": 6.68}, "longest_move_of_an_atom_Å": {"HSE06": 0.88, "DD-r²SCAN": 0.89, "HISS": 0.87, "r²SCAN": 0.88}, "part_of_each_relaxation_energy_from_ions_beyond_the_cell_eV": 0.39, "states": [{"charge": 3, "net_spin_μB": 1, "structure_in_HSE06": "One Al lies between the sites, with 6 O at 1.75 to 2.13 Å. One Al lies between the sites, with 6 O at 1.79 to 2.10 Å. One N lies between the sites, with 2 O at 1.34 to 1.35 Å and 1 Ca at 2.44 Å. One Ca lies 0.58 Å from a 6-fold site of Al, with 6 O at 2.13 to 2.90 Å and 1 N at 2.44 Å. A 4-fold site of O is empty, 3.20 Å from the Al, 3.10 Å from the Al and 1.50 Å from the N. A 6-fold site of Al is empty, 4.17 Å from the Al, 1.42 Å from the Al and 1.28 Å from the N. A 6-fold site of Al is empty, 1.52 Å from the Al, 4.07 Å from the Al and 1.38 Å from the N.", "relaxation_is_a_rough_one_from_an_extended_curve_in": "HSE06 and r²SCAN", "relaxation_energy_eV": {"HSE06": 3.17, "DD-r²SCAN": 3.47, "HISS": 3.46, "r²SCAN": 2.66}, "phonon_energy_meV": {"HSE06": 42, "DD-r²SCAN": 43, "HISS": 43, "r²SCAN": 41}, "Huang_Rhys_factor": {"HSE06": 70.0, "DD-r²SCAN": 75.0, "HISS": 76.0, "r²SCAN": 59.0}}, {"charge": 2, "net_spin_μB": 0, "structure_in_HSE06": "One N lies between the sites, with 2 O at 1.45 Å, 2 Al at 1.94 to 1.97 Å and 1 Ca at 2.51 Å. One Ca lies 0.50 Å from a 6-fold site of Al, with 6 O at 2.10 to 2.90 Å and 1 N at 2.51 Å. A 4-fold site of O is empty, 1.48 Å from the N and 1.42 Å from the Ca. Those two atoms are 2.51 Å apart.", "relaxation_energy_eV": {"HSE06": 2.63, "DD-r²SCAN": 2.82, "HISS": 2.79, "r²SCAN": 2.66}, "phonon_energy_meV": {"HSE06": 45, "DD-r²SCAN": 46, "HISS": 46, "r²SCAN": 45}, "Huang_Rhys_factor": {"HSE06": 54.0, "DD-r²SCAN": 56.0, "HISS": 56.0, "r²SCAN": 54.0}}], "electron_capture": {"reaction": "Ca_Al–N_O(+3) + e⁻ → Ca_Al–N_O(+2)", "centre": "attractive", "energy_released_eV": {"HSE06": 5.82, "DD-r²SCAN": 6.82, "HISS": 6.58, "r²SCAN": 5.77}, "barrier_on_the_curves_eV": {"HSE06": "over 2.5", "DD-r²SCAN": "over 2.5", "HISS": "over 2.5", "r²SCAN": "over 2.5"}, "Marcus's_barrier_eV": {"HSE06": 0.73, "DD-r²SCAN": 1.07, "HISS": 0.96, "r²SCAN": 0.91}, "emitted_light_eV": {"HSE06": 3.19, "DD-r²SCAN": 4.0, "HISS": 3.79, "r²SCAN": 3.11}, "its_width_at_0_K_eV": {"HSE06": 0.57, "DD-r²SCAN": 0.58, "HISS": 0.58, "r²SCAN": 0.57}, "doubts_on_the_cross_section": "An attractive centre often captures much faster through its hydrogen-like states.", "direct_multiphonon_cross_section_at_300_K_cm²": {"HSE06": "under 1e-24", "DD-r²SCAN": "under 1e-24", "HISS": "under 1e-24", "r²SCAN": "under 1e-24"}, "in_HSE06": {"coupling_eV_per_u½Å": 0.019, "coupling_taken_at": "Ca_Al–N_O(+3)", "Sommerfeld_factor_at_300_K": 30.0}}, "hole_capture": {"reaction": "Ca_Al–N_O(+2) + h⁺ → Ca_Al–N_O(+3)", "centre": "repulsive", "energy_released_eV": {"HSE06": 2.29, "DD-r²SCAN": 3.33, "HISS": 2.86, "r²SCAN": 1.38}, "barrier_rests_on_an_extended_curve_in": "r²SCAN", "barrier_on_the_curves_eV": {"DD-r²SCAN": 0.0, "HISS": 0.08}, "Marcus's_barrier_eV": {"HSE06": 0.03, "DD-r²SCAN": 0.0, "HISS": 0.01, "r²SCAN": 0.15}, "absorbed_light_that_frees_the_carrier_eV": {"HSE06": 4.92, "DD-r²SCAN": 6.15, "HISS": 5.65, "r²SCAN": 4.04}, "doubts_on_the_cross_section": "A point charge overstates the repulsion of so heavy or weakly screened a carrier.", "direct_multiphonon_cross_section_at_300_K_cm²": {"HSE06": 2.7e-22, "DD-r²SCAN": 4.4e-20, "HISS": 5.4e-21, "r²SCAN": "under 1e-24"}, "its_range_among_the_hybrids_in_decades": 2.2, "in_HSE06": {"coupling_eV_per_u½Å": 0.0081, "coupling_taken_at": "Ca_Al–N_O(+3)", "Sommerfeld_factor_at_300_K": 5.9e-06, "coefficient_at_300_K_cm³_per_s": 2.1e-15, "cross_section_cm²": {"150 K": 1.1e-24, "450 K": 4.6e-21}, "its_activation_energy_near_300_K_eV": 0.2}}, "agreement_between_methods": {"the_level_lies": {"in the gap's lower half": "HSE06, DD-r²SCAN, HISS and r²SCAN"}, "the_lower_barrier_on_the_curves_is": {"the hole's": "HSE06, DD-r²SCAN, HISS and r²SCAN"}, "the_electron's_capture_is": {"inverted": "HSE06, DD-r²SCAN, HISS and r²SCAN"}, "the_hole's_capture_is": {"not inverted": "HSE06, DD-r²SCAN, HISS and r²SCAN"}, "range_of_λ_among_the_hybrids_as_percent_of_its_mean": 8}, "atoms_in_HSE06": {"orbital_that_takes_the_carrier": "By Löwdin's projections at x = 0.5 and one k-point, which can make like atoms differ, it has 49% on N1 (mostly p), 19% on O2 (mostly p) and 18% on O1 (mostly p), and 0% on the half of the atoms that is furthest from the defect.", "bonds_and_near_distances_that_change_most_Å_from_+3_to_+2": ["Al1–N1 2.893 → 1.973", "Al2–O12 2.095 → 2.955", "Al2–O11 2.091 → 2.930", "Al2–O13 2.102 → 2.935", "Al2–N1 2.692 → 1.945", "Al1–O10 2.087 → 2.805"], "columns": "atom | place at x = 0, in Å from the defect's middle | move to x = 1, in Å | moments at x = 0 and 1, in μB | Bader charges likewise", "nearest_atoms": ["Al1 | 0.12 -0.53 2.77 | 0.01 -0.01 -0.78 | 0.01 0.00 | 2.58 2.56", "Al2 | 0.12 -0.49 -2.82 | -0.01 -0.02 0.89 | 0.01 0.00 | 2.58 2.56", "N1 | 0.13 -0.55 -0.12 | 0.01 0.03 0.14 | 0.55 0.00 | 0.18 -0.54", "Ca1 | -0.04 1.82 0.40 | 0.02 0.14 -0.01 | 0.01 0.00 | 1.58 1.57", "O1 | -0.46 -1.75 -0.03 | -0.07 -0.06 -0.03 | 0.16 0.00 | -0.98 -1.06", "O2 | 1.48 -0.60 -0.10 | 0.10 -0.02 -0.02 | 0.17 0.00 | -0.97 -1.04", "O3 | 0.92 0.93 2.21 | 0.01 0.02 0.01 | 0.00 0.00 | -1.69 -1.70", "O4 | 0.90 -2.02 -2.28 | -0.01 -0.01 -0.01 | 0.00 0.00 | -1.72 -1.72", "O5 | 1.06 -1.94 2.17 | 0.02 -0.03 -0.02 | 0.00 0.00 | -1.72 -1.72", "O6 | 1.03 0.94 -2.23 | 0.01 0.00 0.02 | 0.01 0.00 | -1.72 -1.73", "O7 | -1.55 -0.57 2.12 | -0.04 -0.02 0.00 | 0.01 0.00 | -1.73 -1.73", "O8 | -1.60 -0.40 -2.27 | -0.01 0.01 0.01 | 0.01 0.00 | -1.72 -1.73", "O9 | -0.57 -1.85 4.15 | -0.02 -0.11 0.08 | 0.00 0.00 | -1.74 -1.73", "O10 | -0.71 0.77 4.17 | -0.08 0.08 0.07 | 0.00 0.00 | -1.73 -1.72", "O11 | -0.58 0.85 -4.26 | -0.02 0.11 -0.10 | 0.00 0.00 | -1.74 -1.73", "O12 | 1.64 -0.56 -4.26 | 0.12 -0.04 -0.12 | 0.00 0.00 | -1.73 -1.72", "O13 | -0.71 -1.78 -4.26 | -0.09 -0.08 -0.12 | 0.00 0.00 | -1.73 -1.72", "O14 | -0.90 3.76 -0.10 | -0.02 0.05 0.00 | 0.00 0.00 | -1.68 -1.67", "O15 | 0.89 3.56 2.15 | -0.01 -0.02 -0.01 | 0.00 0.00 | -1.70 -1.69"]}, "curves_in_HSE06": {"columns": "x | Q in u½Å | the cell's energy in eV above its own minimum, of Ca_Al–N_O(+3) | of Ca_Al–N_O(+2). Brackets mark a point that the curve leaves out, as one charge's electrons are changing their state there or before it, and a dash one that wasn't obtained.", "points": ["-0.43 | -2.86 | 2.638 | 6.191", "-0.33 | -2.21 | 1.435 | 4.741", "-0.23 | -1.55 | 0.633 | 3.656", "-0.14 | -0.94 | 0.209 | 2.943", "0.00 | 0.00 | 0.000 | 2.236", "0.12 | 0.84 | 0.120 | 1.851", "0.25 | 1.67 | 0.410 | 1.579", "0.38 | 2.51 | 0.778 | 1.334", "0.50 | 3.34 | 1.163 | 1.062", "0.62 | 4.18 | 1.534 | 0.748", "0.75 | 5.01 | 1.894 | 0.414", "0.88 | 5.85 | 2.273 | 0.128", "1.00 | 6.68 | (2.621) | 0.000", "1.14 | 7.60 | (2.916) | 0.237", "1.21 | 8.11 | – | 0.634", "1.30 | 8.69 | – | 1.442", "1.38 | 9.25 | – | 2.652"]}, "host_crystal": {"primitive_cell_Å": ["-4.7596 0.0000 0.0000", "2.3798 -4.1219 0.0000", "-2.3798 1.3740 4.3321"], "supercell_matrix": [[-2, -3, -1], [0, 2, -1], [3, 0, -1]], "nearest_image_Å": 12.7, "means_over_directions_in_r²SCAN": {"optical_permittivity": 3.1, "static_permittivity": 10.1, "mean_longitudinal_optical_phonon_meV": 108}, "masses_of_one_band_and_valley_in_HSE06": {"electron": {"density_of_states": 0.38, "harmonic_mean": 0.38}, "hole": {"density_of_states": 2.1, "harmonic_mean": 0.9}}}, "notes_on_the_results": {"notes_with_values_in_HSE06_unless_they_name_another_method": ["In Ca_Al–N_O(+3), N has left its site.", "The search for starts, in HSE06 or r²SCAN, met a state well under its own lowest Ca_Al–N_O(+3), at this charge or another, in which the host had rearranged further or another defect had formed. That state wasn't taken as a start.", "In Ca_Al–N_O(+2), N has left its site.", "Ca_Al–N_O(+2) is never the lowest charge (a negative U), by at least 0.18 eV: +3 and 0 are equal at 2.11 eV from the valence band's edge.", "The search for starts, in HSE06 or r²SCAN, met a state a little under its own lowest Ca_Al–N_O(+2), at this charge or another, in which the host had rearranged further or another defect had formed. That state wasn't taken as a start.", "When the search's Ca_Al–N_O(+3), which is 2.05 eV above the lowest, was given an electron, it relaxed to a state 0.82 eV above the lowest Ca_Al–N_O(+2).", "In HSE06, DD-r²SCAN, HISS and r²SCAN the charge correction of Ca_Al–N_O(+3) is large or fits poorly, so the level is less sure.", "In HSE06, DD-r²SCAN, HISS and r²SCAN the bound on the electron's barrier holds only on this straight line. Two parabolas with the mean relaxation energy would cross at under half that height, so a bent path may be far lower.", "In HSE06, DD-r²SCAN, HISS and r²SCAN an atom moves by over 0.6 Å, so one straight vibration describes the change only roughly."]}, "run_times": ["HSE06 relaxation and search for lower electronic states in our DFT code, 4 runs (190 atoms): 19 to 33 s each on one H100.", "HSE06 in our DFT code: both charges' relaxations, the points of both curves, and the searches for lower electronic states (190 atoms): 181 s on one H100.", "HSE06 relaxation of the perfect supercell, and band edges in the primitive cell, in our DFT code (190 atoms): 22 s on one H200.", "HSE06 electron–phonon couplings with the band edges in our DFT code (190 atoms): 87 s on one H100.", "DD-r²SCAN in our DFT code: both charges' relaxations, the points of both curves, and the searches for lower electronic states (190 atoms): 288 s on one H100.", "DD-r²SCAN relaxation of the perfect supercell, and band edges in the primitive cell, in our DFT code (190 atoms): 14 s on one H200.", "HISS in our DFT code: both charges' relaxations, the points of both curves, and the searches for lower electronic states (190 atoms): 287 s on one H100.", "HISS relaxation of the perfect supercell, and band edges in the primitive cell, in our DFT code (190 atoms): 28 s on one H200.", "r²SCAN in our DFT code: both charges' relaxations, the points of both curves, and the searches for lower electronic states (190 atoms): 898 s on 32 vCPUs (AMD EPYC 9755).", "r²SCAN relaxation of the perfect supercell, and band edges in the primitive cell, in our DFT code (190 atoms): 12 s on 32 vCPUs (AMD EPYC)."]}